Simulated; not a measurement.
{"formula": "SrRhBi2", "space_group": "Immm", "property": "relaxed structure and formation energy", "method": {"name": "r²SCAN+rVV10", "program": "dft", "known_error": "On compounds with a large volume per atom in our tests, it missed measured formation enthalpies by 0.06 eV per atom and volumes by 1.7% on average. Its competing phases and elements may have used any of our builds. Put on one zero, their energies agreed within 0.13 meV per atom in nine of ten, but about one magnetic run in fifty ended in another state."}, "notes": ["A learned potential took the relaxation's first steps, and DFT finished it. No distortion of lower symmetry was looked for, except any that an order of spins or orbitals brings, so the crystal may be unstable against one.", "The values with spin–orbit coupling rest on a further run, with no atom moved. All the others leave it out. In our tests on four compounds of Pb, formation energies lay 0.12 eV per atom below measured enthalpies on average without the coupling, and 0.03 below with it.", "The hull is built from a list of measured and predicted phases of these elements, in the same method. Most of those were relaxed by a learned potential and then loosely by DFT, which in a few left the potential's cell as it was.", "In our tests the cohesive energies of 22 transition metals missed by 0.4 eV per atom on average, and a compound carries its elements' errors in proportion.", "Without spin–orbit coupling, which lowers free atoms of Tl, Pb, Bi and Po, the cohesive energy is too high.", "The states at the Fermi level are averaged over about 0.1 eV.", "A label such as Sr1 counts that element's sites, in the structure's order.", "The formation energy is relative to fcc Sr (ferromagnetic in r²SCAN+rVV10, unlike the real metal; the moments lower that metal by about 8 meV per Sr atom), fcc Rh and rhombohedral Bi.", "Our list of phases has no other structure of this formula, so none was compared."], "structure": {"cell": {"a": 4.864, "b": 9.802, "c": 18.176}, "sites": [["Sr", "4g", 0, 0.2405, 0], ["Sr", "4i", 0, 0, 0.2062], ["Rh", "8l", 0, 0.2483, 0.3482], ["Bi", "4i", 0, 0, 0.4165], ["Bi", "4j", 0.5, 0, 0.0834], ["Bi", "8l", 0, 0.3363, 0.1991]], "relaxed_in": "r²SCAN+rVV10", "before_relaxation": {"source": "a calculated one from the Alexandria database", "space_group": "Immm", "cell": {"a": 4.933, "b": 9.956, "c": 18.344}, "sites": [["Sr", "4g", 0, 0.2394, 0], ["Sr", "4i", 0, 0, 0.207], ["Rh", "8l", 0, 0.2493, 0.3494], ["Bi", "4i", 0, 0, 0.4157], ["Bi", "4j", 0.5, 0, 0.084], ["Bi", "8l", 0, 0.3353, 0.1981]]}}, "values": {"formation_energy_eV_per_atom": -0.578, "energy_above_hull_meV_per_atom": 36, "cohesive_energy_eV_per_atom": 3.79, "band_gap_eV": 0.0, "states_at_fermi_level_per_eV_per_atom": 0.48, "unenhanced_sommerfeld_coefficient_mJ_per_K2_per_mol_of_atoms": 1.14, "density_g_per_cm3": 9.33, "volume_Å3_per_atom": 27.08, "magnetic_order": "none", "formation_energy_with_spin_orbit_eV_per_atom": -0.546, "band_gap_with_spin_orbit_eV": 0.0, "states_at_fermi_level_with_spin_orbit_per_eV_per_atom": 0.44, "dimensions_of_bonding": 3, "is_polar": false, "nearest_neighbours_Å": {"Rh–Bi": 2.71, "Sr–Bi": 3.3, "Sr–Rh": 3.55}, "neighbours": {"Sr1": "4 Rh at 3.68 Å and 10 Bi (4 at 3.71, 2 at 3.74 and 4 at 3.83 Å)", "Sr2": "9 Bi (4 at 3.30, 4 at 3.38 and 1 at 3.82 Å) and 6 Rh (2 at 3.55 and 4 at 3.60 Å)", "Rh": "5 Bi at 2.71 to 2.84 Å and 5 Sr (1 at 3.55, 2 at 3.60 and 2 at 3.68 Å)", "Bi1": "2 Rh at 2.73 Å (126° apart), 1 Bi at 3.04 Å and 5 Sr (1 at 3.82 and 4 at 3.83 Å) [4 more Bi at 3.59 Å]", "Bi2": "2 Rh at 2.76 Å, 1 Bi at 3.03 Å and 6 Sr (2 at 3.30 and 4 at 3.71 Å)", "Bi3": "3 Rh (2 at 2.71 and 1 at 2.84 Å), 5 Bi (1 at 3.21, 2 at 3.49 and 2 at 3.59 Å) and 4 Sr (1 at 3.30, 2 at 3.38 and 1 at 3.74 Å)"}, "lowest_mixture_of_other_formulas": [{"formula": "Sr11Bi10", "space_group": "I4/mmm", "share_of_atoms": 0.477, "formation_energy_eV_per_atom": -1.06, "structure_is_from": "the Materials Project"}, {"formula": "RhBi", "space_group": "P6_3/mmc", "share_of_atoms": 0.455, "formation_energy_eV_per_atom": -0.202, "structure_is_from": "the Materials Project"}, {"formula": "RhBi2", "space_group": "P2_1/c", "share_of_atoms": 0.068, "formation_energy_eV_per_atom": -0.232, "structure_is_from": "the Materials Project"}], "energy_above_that_mixture_meV_per_atom": 36}, "notes_on_the_results": {"notes": ["The relaxed crystal is itself among the listed phases, one from Alexandria.", "No lower state came from starting with parallel or opposed spins."]}, "run_times": {"relaxation_and_ground_state": ["The learned potential PET-MAD, first guess at the structure, which DFT may not use (16 atoms): 24 s on 4 vCPUs (Intel Xeon).", "r²SCAN+rVV10 single point, 9 runs (16 atoms): from 16 s (80 k-points, light settings) to 63 s (80 k-points, spin-polarised, light settings) on 4 vCPUs, summing to 5.4 min.", "r²SCAN+rVV10 single point, 2 runs (32 atoms, spin-polarised, light settings): 14 s (40 k-points) and 26 s (48 k-points) on 16 vCPUs (AMD EPYC).", "r²SCAN+rVV10 relaxation (16 atoms, 80 k-points, 6 steps): 69 s on 4 vCPUs (Intel Xeon 6975P-C).", "r²SCAN+rVV10 single point with band energies (16 atoms, 120 k-points, bands at 116 k-points): 55 s on 4 vCPUs (Intel Xeon 6975P-C).", "r²SCAN+rVV10 single point with density of states (16 atoms, 48 k-points, 384-point k-mesh for the density of states): 45 s on 4 vCPUs (Intel Xeon Platinum 8488C).", "r²SCAN+rVV10+SOC single point with density of states (16 atoms, 48 k-points, 384-point k-mesh for the density of states): 4 s on one H100 GPU.", "Together these used 45 vCPU-minutes and 4 s of an H100."]}}